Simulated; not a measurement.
{"formula": "NpCr2Si2", "space_group": "I4/mmm", "property": "Mössbauer parameters", "of": {"nucleus": "237Np"}, "method": {"name": "r²SCAN", "program": "dft", "known_error": "In our tests its isomer shifts missed 6 measured ones by 6 mm/s on average, of a range of 92."}, "notes": ["The parameters are for atoms at rest. They are calculated with harder PAW data than usual. Velocities are for the γ ray of 59.54 keV. The coupling is eQVzz, for the ground level's tabulated quadrupole moment Q of +3886 mb (Stone, IAEA, INDC(NDS)-0833, 2021).", "The isomer shift is against NpAl₂, from the density at the nucleus by a straight line that is fitted to the measured shifts of 6 sites. So few sites, of which only one is in a metal, make the known error itself unsure. The one of Np(VI) was missed by 16 mm/s when it was left out of the fit. We haven't compared this nucleus's calculated couplings with measured ones.", "Spin–orbit coupling is left out, which can move the gradients at and beside Np. In our tests it moved some heavy elements' by next to nothing, and Bi's in Bi₂Se₃ by over half.", "The gradients are those of the magnetic state, whose order, uneven filling of the orbitals or slight distortion can give a site a gradient or an asymmetry that the structure's symmetry forbids.", "The remaining notes are on the crystal's structure and ground state.", "A partly filled 5f shell has several states in r²SCAN, and a calculation can end in one that is up to 0.1 eV per atom above the lowest, with another gap and another ranking of the magnetic orders. In our tests, r²SCAN's volumes for metals with moments on uranium, plutonium or americium ran from 6% too small to 15% too large.", "The ground state's moments on neptunium are the spins alone, without the orbital moments that spin–orbit coupling brings. The real moments on neptunium, and their order, may be quite different, and in many such metals they vanish.", "DFT can miss strong correlation in the 5f bands of neptunium, so the real states at the Fermi level may be quite different.", "r²SCAN can give a metal moments that are too large, or that the real one lacks, and can choose the wrong order.", "r²SCAN's large moments on Cr made several metals' volumes over 5% too large in our tests."], "caution": "The crystal's structure or ground state is in some doubt; see the notes after the results.", "structure": {"cell": {"a": 4.024, "c": 10.489}, "sites": [["Np", "2a", 0, 0, 0], ["Cr", "4d", 0, 0.5, 0.25], ["Si", "4e", 0, 0, 0.3873]], "relaxed_in": "r²SCAN", "starting_structure": "a calculated one from the Materials Project"}, "values": {"sites": {"Np": {"isomer_shift_mm_per_s": 4, "quadrupole_coupling_mm_per_s": null}}}, "ground_state": {"method": "r²SCAN", "program": "dft", "energy_above_hull_meV_per_atom": 0, "magnetic_order": "ferrimagnetic", "kind_of_order_is_decided_in_this_method": false}, "notes_on_the_results": {"notes": ["At Np the calculation gives a quadrupole coupling eQVzz of −8.78 mm/s, from Vzz = −4.49 along c and η = 0, with Vzz in 10²¹ V/m².", "No quadrupole coupling is given as a value, since the f shell may be partly filled, and this calculation can't be relied on for which of its orbitals are filled.", "No hyperfine field is given, since at Np it usually comes mostly from the 5f electrons' orbital moment, which needs spin–orbit coupling.", "The remaining notes are on the crystal's structure and ground state.", "The magnetic order is undecided, since most of the net moment is that of Np spins, alone or in chains or layers, on which the other spins' couplings largely cancel, and no order was obtained that differs only in that these alternate.", "Spin–orbit coupling takes the ground state's density of states at the Fermi level from 1.00 to 0.79 per eV per atom. So large a change may come from a sharp peak, and is then unreliable.", "Its orders lie further apart than couplings of spins could put them, mostly by their fillings of the 5f orbitals, so the order is in doubt."]}, "run_times": {"this_property": ["r²SCAN single point with electric field gradients (5 atoms, 4,608 k-points, spin-polarised, 800 eV cutoff): 86 s on 16 vCPUs (AMD EPYC).", "r²SCAN single point with electric field gradients (5 atoms, 2,304 k-points, spin-polarised, 800 eV cutoff): 2.8 min on 4 vCPUs (AMD EPYC).", "Together these used 34 vCPU-minutes."]}}